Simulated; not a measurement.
{"formula": "YPt4", "space_group": "Imma", "property": "electric field gradients and quadrupole couplings", "method": {"name": "r²SCAN", "program": "dft", "known_error": "These runs use's own PAW data, which differ from the ground state's."}, "notes": ["The gradients are for atoms at rest. Vzz is the tensor's principal value of largest size. A site's number counts its element's sites in the structure's order.", "Spin–orbit coupling is left out, which can move the gradients at and beside Pt. In our tests it moved some heavy elements' by next to nothing, and Bi's in Bi₂Se₃ by over half."], "caution": "Some of these results are doubtful; see the notes after them.", "values": {"sites": {"Y": {"Vzz_1e21_V_per_m2": 1.9, "asymmetry": 0.59}, "Pt1": {"Vzz_1e21_V_per_m2": -10.5, "asymmetry": 0.82, "Vzz_axis": "at 26° to its shortest bond (to Pt)"}, "Pt2": {"Vzz_1e21_V_per_m2": 9.87, "asymmetry": 0.67, "Vzz_axis": "along b (towards a neighbouring Y)"}, "Pt3": {"Vzz_1e21_V_per_m2": 7.51, "asymmetry": 0.14, "Vzz_axis": "at 75° to its shortest bond (to Pt)"}}}, "structure": {"cell": {"a": 4.283, "b": 5.756, "c": 13.907}, "sites": [["Y", "4e", 0, 0.25, 0.3931], ["Pt", "4a", 0, 0, 0], ["Pt", "4e", 0, 0.25, 0.6075], ["Pt", "8h", 0, 0.0169, 0.8055]], "relaxed_in": "r²SCAN", "starting_structure": "a calculated one from the Alexandria database"}, "ground_state": {"method": "r²SCAN", "program": "dft", "energy_above_hull_meV_per_atom": 37, "magnetic_order": "none"}, "notes_on_the_results": {"notes": ["By Löwdin's projections in the DFT code, Pt1's d orbitals hold 9.01 electrons, and dxy + dx²−y² − (dxz + dyz)/2 − dz² is +0.11, with z along the axis of Vzz; Pt2's d orbitals hold 9.02 electrons, and dxy + dx²−y² − (dxz + dyz)/2 − dz² is +0.02, with z along the axis of Vzz; Pt3's d orbitals hold 8.96 electrons, and dxy + dx²−y² − (dxz + dyz)/2 − dz² is −0.08, with z along the axis of Vzz. These counts move charge from anions to cations, so they compare only between sites with like neighbours, and to about 0.03 electron. A positive imbalance makes Vzz more positive, but uneven p orbitals, which aren't counted, often outweigh it.", "The gradient at Pt1, Pt2 and Pt3 is what is left of large parts that cancel.", "At Y, a coarser mesh of k-points may change the gradient by up to a quarter, or by 0.04 × 10²¹ V/m² where it is small.", "We haven't compared a gradient at Pt1, Pt2 and Pt3 with measurement, so the known error doesn't cover it.", "Where the asymmetry is near 1, Vzz's sign and axis say little.", "The remaining notes are on the crystal's structure and ground state.", "Another structure of this formula, one built by analogy in space group C2/m, lies 35 meV per atom below the crystal."]}, "run_times": {"this_property": ["r²SCAN single point with electric field gradients (10 atoms, 2,560 k-points): 40 s on 16 vCPUs (Intel Xeon).", "r²SCAN single point with electric field gradients on a coarser k-mesh as a check (10 atoms, 1,125 k-points): 1.9 min on 4 vCPUs (Intel Xeon).", "r²SCAN single point (10 atoms, 540 k-points): 47 s on 4 vCPUs (AMD EPYC).", "Together these used 21 vCPU-minutes."]}}